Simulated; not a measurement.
{"formula": "La2Ni3Zn", "space_group": "Fmmm", "property": "Bader charges", "method": {"name": "r²SCAN, with Bader's analysis of the density", "program": "our DFT code", "known_error": "In our tests on over 100 crystals, our DFT code's and VASP's mean charges of an element differed by 0.01 e in the median, and by about 0.3 e at most, in perchlorates, where our DFT code's match a calculation with all the electrons."}, "notes": ["A Bader charge is not an oxidation state: in a salt it's usually smaller, and in an alloy it also counts how the atoms share the space.", "Our own script averages the atoms' charges, and gives any maximum of the density on a bond between two like atoms of a non-metal or metalloid to those atoms.", "Electrons between the atoms, as in an electride, count as an atom's unless the density has a maximum there."], "caution": "The crystal's structure or ground state is in some doubt; see the notes after the results.", "structure": {"cell": {"a": 8.043, "b": 8.304, "c": 14.357}, "sites": [["La", "8f", 0.25, 0.25, 0.25], ["La", "8g", 0.2454, 0, 0], ["Ni", "8i", 0, 0, 0.1648], ["Ni", "16m", 0, 0.2465, 0.0821], ["Zn", "8i", 0, 0, 0.3341]], "relaxed_in": "r²SCAN", "starting_structure": "a calculated one from the Alexandria database"}, "values": {"mean_charges_e": {"La": 1.41, "Ni": -0.8, "Zn": -0.43}, "mean_basin_volumes_Å3": {"La": 22.4, "Ni": 18.9, "Zn": 18.4}}, "ground_state": {"method": "r²SCAN", "program": "our DFT code", "energy_above_hull_meV_per_atom": 49, "magnetic_order": "none", "kind_of_order_is_decided_in_this_method": false}, "notes_on_the_results": {"notes": ["The remaining notes are on the crystal's structure and ground state.", "The magnetic order is undecided, since the lowest states are too close to rank with confidence."]}, "run_times": {"this_property": ["Our DFT code, r²SCAN single point with Bader charges (12 atoms, 360 k-points): 72 s on 4 vCPUs (AMD EPYC)."]}}